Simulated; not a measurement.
{"formula": "InNbB2O6", "space_group": "Pmn2_1", "property": "refractive index and optical absorption", "method": {"name": "r²SCAN by independent particles, moved to HSE06's gap, without excitons, local fields, phonons or spin–orbit coupling", "program": "dft", "known_error": "In our tests on 54 crystals with direct gaps over 1.2 eV, it missed the refractive index measured below the gap by 3% on average, while Abbe numbers were about a quarter too high, and absorption near the edge was often only half the measured."}, "notes": ["The onsets share the error of HSE06's gap. In our tests on 25 oxides of early transition metals to which it gave 2 to 4 eV, HSE06 missed the measured gap, mostly an edge of absorption, by 0.4 eV on average, and was usually too wide.", "Coordinates of k are in the reciprocal axes of the conventional cell.", "The remaining notes are on the crystal's structure and ground state.", "The gap in r²SCAN is typically 20 to 30% too narrow, by our tests."], "structure": {"cell": {"a": 7.544, "b": 3.966, "c": 9.432}, "sites": [["In", "2a", 0, 0.1335, 0], ["Nb", "2a", 0, 0.6795, 0.3902], ["B", "4b", 0.1652, 0.471, 0.6785], ["O", "2a", 0, 0.1303, 0.3936], ["O", "2a", 0, 0.4117, 0.7413], ["O", "4b", 0.1799, 0.6187, 0.5497], ["O", "4b", 0.1912, 0.6289, 0.2532]], "relaxed_in": "r²SCAN", "starting_structure": "a calculated one from the Open Quantum Materials Database"}, "values": {"refractive_index_at_long_wavelengths": 1.99, "electronic_permittivity": 3.96, "refractive_index_at_589_nm": 2.07, "refractive_index_at_589_nm_by_polarisation": {"along a": 2.05, "along b": 2.14, "along c": 2.01}, "birefringence_at_long_wavelengths": 0.087, "birefringence_at_589_nm": 0.13, "abbe_number": 16, "onset_of_direct_absorption_at_1_per_μm_eV": 3.57, "onset_above_band_gap_eV": 0.31, "onset_of_direct_absorption_at_10_per_μm_eV": 3.71, "direct_absorption_at_589_nm_per_μm": 0, "efficiency_of_an_ideal_solar_cell_0.5_μm_thick_by_direct_absorption_percent": 1.1}, "ground_state": {"method": "r²SCAN", "program": "dft", "energy_above_hull_meV_per_atom": 55, "magnetic_order": "none"}, "notes_on_the_results": {"notes": ["Every transition is moved up by 0.60 eV, which makes the least direct gap 3.26 eV, as in HSE06. That is also its band gap.", "The transition across r²SCAN's least direct gap, at the zone-boundary point k = (0, 0.5, 0), is weak: its Kane energy 2|p|²/m is 0.03 eV, as a mean over polarisations (0.00 along a, 0.00 along b and 0.09 along c). The first transition at that point whose mean Kane energy is 1 eV or more lies 0.32 eV higher.", "Direct absorption that is under 1 per μm, but can still matter in a thick piece, begins at the least direct gap of 3.26 eV.", "Some polarisation reaches 1 per μm at 3.55 eV, and at 3.99 eV all of them do, a spread of 0.43 eV. By axis, it is first reached at 3.86 eV along a, 3.55 eV along b and 3.99 eV along c.", "Up to 10 eV, the mean ε₂, smoothed, has peaks of 2.0 at 3.9 eV, 2.1 at 4.5 eV, 7.6 at 6.3 eV and 3.0 at 8.7 eV."]}, "run_times": {"this_property": ["HSE06 single point with band energies (20 atoms, 54 k-points, bands at 6 k-points): 38 s on 16 vCPUs (AMD EPYC).", "r²SCAN single point with independent-particle optics, 2 runs (20 atoms, 60 k-points): 39 s (1 k-point for the optics, 42 empty bands) and 7.6 min (71 empty bands) on 4 vCPUs (AMD EPYC).", "Together these used 43 vCPU-minutes."]}}